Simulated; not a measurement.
{"formula": "AuF", "space_group": "P2_1/m", "property": "plasma frequency and Fermi velocity", "method": {"name": "r²SCAN+rVV10", "program": "The DFT code and BoltzTraP2 26.3.1", "known_error": "In our tests on 28 metals, its plasma frequencies missed the measured ones by 13% in the median and were mostly too high, most of all in the magnets Fe and FeSn, at 1.7 and 2.6 times the measured."}, "notes": ["BoltzTraP2 interpolated the bands from 2530 irreducible k-points. The sums over the Fermi surface are at 300 K, without spin–orbit coupling. The plasma frequency is Drude's, unscreened. All electrons are taken to have one mean free path λ, which isn't calculated. Correlations that make electrons heavier are left out."], "caution": "Some of these results are doubtful; see the notes after them.", "values": {"plasma_frequency_eV": 0.84, "rms_fermi_velocity_1e5_m_per_s": 2.57, "resistivity_times_mean_free_path_1e-16_ohm_m2": 207, "lowest_plasma_frequency_eV": 0.38, "highest_plasma_frequency_eV": 1.0, "resistivity_times_mean_free_path_along_best_axis_1e-16_ohm_m2": 134, "resistivity_times_mean_free_path_along_worst_axis_1e-16_ohm_m2": 578}, "structure": {"cell": {"a": 3.151, "b": 3.327, "c": 5.586, "beta": 93.24}, "sites": [["Au", "2e", 0.1073, 0.25, 0.3462], ["F", "2e", 0.7275, 0.25, 0.8706]], "relaxed_in": "r²SCAN+rVV10", "starting_structure": "a calculated one from the Open Quantum Materials Database"}, "ground_state": {"method": "r²SCAN+rVV10", "program": "dft", "energy_above_hull_meV_per_atom": 36, "magnetic_order": "none"}, "notes_on_the_results": {"notes": ["The plasma frequency is 1.00 eV along b, 0.99 at 5° from a and 0.38 at 5° from the normal to the ab plane, with a root mean square of 0.84. On their own k-mesh, these sums have 0.060 states per eV and atom at the Fermi level.", "The resistivity times λ is 134 × 10⁻¹⁶ Ω m² along b, 188 at 14° from a and 578 at 14° from the normal to the ab plane, with a harmonic mean of 207.", "In this method it has few carriers, whose number rests on a slight overlap of the bands, so these figures are only rough.", "The remaining notes are on the crystal's structure and ground state.", "The ground state's bands, in r²SCAN+rVV10, touch or overlap only slightly, and that functional can close a real gap."]}, "run_times": {"this_property": ["r²SCAN+rVV10 single point with band energies, 3 runs (4 atoms, 720 k-points): from 12 s (bands at 320 k-points) to 15 s (bands at 366 k-points) on 4 vCPUs (AMD EPYC), summing to 41 s.", "r²SCAN+rVV10 single point with band energies, 3 runs (4 atoms, 720 k-points): from 9 s (bands at 943 k-points) to 11 s (bands at 1,265 k-points) on 16 vCPUs (AMD EPYC), summing to 31 s.", "BoltzTraP2, band interpolation and Boltzmann transport, 3 runs (4 atoms, 2 bands): from 3 s (366 irreducible k-points) to 24 s (2,530 irreducible k-points) on 4 vCPUs (Intel Xeon), summing to 32 s.", "Together these used 13 vCPU-minutes."]}}